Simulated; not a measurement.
{"formula": "Na(H3PO4)(HSO4)", "space_group": "P2_1", "property": "one free layer's structure and bands, and the energy to peel it off the crystal", "method": {"name": "r²SCAN+rVV10, with HSE06 for the gap that is marked so", "program": "dft", "known_error": "In our tests its exfoliation energies lay within the wide scatter of measurements for three crystals and 35% under the one measurement for a fourth, the gaps of 11 monolayers were on average a fifth narrower than tunnelling spectra give on a substrate (which itself narrows them), and the ionisation energies of three dichalcogenides were within 0.15 eV of the usual values on a substrate, so that with the narrow gaps their affinities came out 0.4 to 0.6 eV too large, while wide-gap BN's ionisation energy was 1.5 eV too small. Those tests were all without HSE06."}, "notes": ["The layers touch through hydrogen atoms and may be held by hydrogen bonds, which hold none of the crystals in our tests.", "The layer's values leave out spin–orbit coupling.", "The shortest contact between the crystal's layers is H–O.", "The layer was relaxed with about 14 Å of vacuum between its images, keeping its symmetry, and wasn't tested for distortions or unstable vibrations. Its cell is converged to about 0.3% by its stress, with any steps made between relaxations in fixed cells.", "The space group and the ground state are the bulk crystal's, as are the sizes of the errors in the later notes, though their warnings about the method hold for the layer too.", "The remaining notes are on the crystal's structure and ground state.", "The gap in r²SCAN+rVV10 is typically 20 to 30% too narrow, by our tests."], "caution": "Some of these results are doubtful; see the notes after them.", "structure": {"free_layer": {"layer_group_in_its_standard_setting": "p2_111", "cell": {"a": 5.389, "b": 6.648, "gamma": 90.0}, "columns": ["element", "x", "y", "height_Å"], "atoms": [["Na", 0.0265, 0.0212, -0.517], ["Na", 0.9735, 0.5212, 0.517], ["H", 0.2256, 0.6843, -4.639], ["H", 0.6648, 0.5367, -3.204], ["H", 0.5884, 0.0261, -2.345], ["H", 0.2205, 0.5851, -2.022], ["H", 0.7795, 0.0851, 2.022], ["H", 0.4116, 0.5262, 2.345], ["H", 0.3352, 0.0367, 3.204], ["H", 0.7744, 0.1843, 4.639], ["P", 0.9533, 0.7668, -3.151], ["P", 0.0467, 0.2668, 3.151], ["S", 0.4825, 0.2924, -1.264], ["S", 0.5175, 0.7924, 1.264], ["O", 0.1634, 0.8046, -4.217], ["O", 0.785, 0.6053, -3.819], ["O", 0.8354, 0.9604, -2.787], ["O", 0.4476, 0.4497, -2.308], ["O", 0.4286, 0.0863, -1.937], ["O", 0.074, 0.6763, -1.859], ["O", 0.7359, 0.2921, -0.78], ["O", 0.2915, 0.31, -0.248], ["O", 0.7085, 0.81, 0.248], ["O", 0.2641, 0.7921, 0.78], ["O", 0.926, 0.1763, 1.859], ["O", 0.5714, 0.5863, 1.937], ["O", 0.5524, 0.9497, 2.308], ["O", 0.1646, 0.4604, 2.787], ["O", 0.215, 0.1053, 3.819], ["O", 0.8366, 0.3046, 4.217]], "relaxed_in": "r²SCAN+rVV10"}, "bulk_crystal": {"cell": {"a": 5.416, "b": 6.71, "c": 8.483, "beta": 96.43}, "sites": [["Na", "2a", 0.0133, 0, 0.4461], ["H", "2a", 0.0884, 0.6398, 0.927], ["H", "2a", 0.1552, 0.5504, 0.2476], ["H", "2a", 0.4325, 0.0427, 0.868], ["H", "2a", 0.4556, 0.516, 0.7761], ["P", "2a", 0.1235, 0.251, 0.8803], ["S", "2a", 0.4588, 0.2676, 0.3613], ["O", "2a", 0.0105, 0.6374, 0.2664], ["O", "2a", 0.0466, 0.7643, 0.9853], ["O", "2a", 0.1799, 0.4596, 0.8286], ["O", "2a", 0.2862, 0.2766, 0.4802], ["O", "2a", 0.2798, 0.7684, 0.5791], ["O", "2a", 0.3622, 0.1361, 0.9429], ["O", "2a", 0.3999, 0.0609, 0.2801], ["O", "2a", 0.3999, 0.4234, 0.2396]], "relaxed_in": "r²SCAN+rVV10", "starting_structure": "a calculated one from the Materials Project"}}, "values": {"exfoliation_energy_meV_per_Å2": 34.5, "exfoliation_energy_meV_per_atom": 42, "exfoliation_energy_without_relaxing_the_layer_meV_per_Å2": 47.2, "layer_band_gap_eV": 6.34, "layer_gap_is_direct": true, "layer_valence_top_at": "Γ", "layer_conduction_bottom_at": "Γ", "layer_band_gap_hse06_eV": 7.26, "layer_ionisation_energy_eV": 7.42, "layer_electron_affinity_eV": 1.07, "layer_magnetic_order": "none", "layer_thickness_between_outermost_nuclei_Å": 9.28, "layer_strain_when_freed_percent": {"least": -0.9, "greatest": -0.5}, "layer_spacing_in_the_crystal_Å": 8.43, "shortest_contact_between_layers_Å": 1.58}, "ground_state": {"method": "r²SCAN+rVV10", "program": "dft", "energy_above_hull_meV_per_atom": 0, "magnetic_order": "none"}, "notes_on_the_results": {"notes": ["The layer changes its shape when it's freed, with atoms moving by up to 0.5 Å.", "In the search for a better stacking of the layers, at least one stacking formed or broke a bond as its atoms relaxed, and is counted as it was before that.", "Where the edges lie is less sure than the gap, since other valleys may come close.", "In HSE06, by the DFT code, at the same positions and without spin–orbit coupling, the layer's gap is 7.26 eV, direct or nearly so. The crystal's gap in HSE06 is 7.85 eV.", "The lowest empty level lies so near the vacuum's that it may be a diffuse state, which spreads out from the layer's faces. Its depth, and so the gap and the affinity, can depend much on the functional."]}, "run_times": {"this_property": ["r²SCAN+rVV10 single point, 14 runs (30 atoms): from 9 s to 19 s (both of those: 80 k-points) on 16 vCPUs (AMD EPYC), summing to 3.3 min.", "r²SCAN+rVV10 relaxation in a fixed cell, 6 runs (30 atoms): from 26 s (20 k-points, cell with vacuum, 8 steps) to 58 s (80 k-points, 14 steps) on 16 vCPUs (AMD EPYC), summing to 3.5 min.", "r²SCAN+rVV10 single point with band energies, 2 runs (30 atoms, 20 k-points, cell with vacuum): 18 s (bands at 10 k-points) and 40 s (bands at 45 k-points) on 16 vCPUs (AMD EPYC).", "HSE06 single point with band energies (30 atoms, 12 k-points, bands at 1 k-point, cell with vacuum): 31 s on 32 vCPUs (AMD EPYC).", "HSE06 single point with band energies (30 atoms, 24 k-points, bands at 1 k-point): 30 s on 16 vCPUs (AMD EPYC).", "Together these used 2.5 vCPU-hours."]}}